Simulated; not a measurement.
{"formula": "CaC2", "space_group": "I4/mmm", "property": "relaxed structure and ground state", "method": {"name": "PBEsol", "program": "dft", "in_general": "The crystal is relaxed with density functional theory in a plane-wave PAW code, using PBEsol, a GGA functional, with spin. DFT starts from a learned potential's guess (PET-MAD or PET-OMat) where that lies near the starting structure, and from the starting structure too where the guess goes far. A few collinear magnetic orders are tried wherever a moment survives, and the relaxation keeps the starting symmetry unless such an order lowers it. All this is at 0 K, for perfectly ordered crystals, without zero-point energy, spin–orbit coupling, a Hubbard U or long-range dispersion forces."}, "values": {"volume_Å3_per_atom": 15.41, "density_g_per_cm3": 2.3, "formation_energy_eV_per_atom": 0.075, "band_gap_eV": 1.05, "least_direct_gap_eV": 2.17, "magnetic_order": "none"}, "structure": {"cell": {"a": 3.82, "c": 6.338}, "sites": [["Ca", "2a", 0, 0, 0], ["C", "4e", 0, 0, 0.4006]], "relaxed_in": "PBEsol", "starting_structure": "a calculated one from the Materials Project", "before_relaxation": {"space_group": "I4/mmm", "cell": {"a": 3.869, "c": 6.404}, "sites": [["Ca", "2a", 0, 0, 0], ["C", "4e", 0, 0, 0.4021]]}}, "notes_on_the_results": {"notes": ["Relaxed CaC₂: space group I4/mmm, 3 atoms in the primitive cell, 15.41 Å³ per atom, 2.30 g/cm³", "Neighbours: Ca has 10 C (2 at 2.54 and 8 at 2.77 Å). C has 1 C at 1.26 Å and 5 Ca (1 at 2.54 and 4 at 2.77 Å). The shortest Ca–Ca distance is 3.82 Å.", "Formation energy: 0.075 eV per atom, from fcc Ca (space group Fm-3m) and graphite (space group P6_3/mmc).", "Magnetism: no moments survive from a start with parallel spins.", "Band gap (PBEsol): 1.05 eV, indirect, from a point near k = (0, 0, 0.83) to the zone-boundary point k = (0.5, 0.5, 0). The least direct gap is 2.17 eV, at the zone-boundary point k = (0.5, 0.5, 0). Here k is in the reciprocal axes of the conventional cell."]}, "run_times": {"this_calculation": ["PBEsol single point, 2 runs (3 atoms): 3 s (200 k-points, spin-polarised) and 3 s (800 k-points) on 4 vCPUs (Intel Xeon).", "PBEsol relaxation (3 atoms, 200 k-points, 6 steps): 4 s on 4 vCPUs (Intel Xeon).", "PBEsol single point with band energies, 2 runs (3 atoms, 200 k-points): 2 s (bands at 10 k-points) and 4 s (bands at 114 k-points) on 4 vCPUs.", "Together these used 64 vCPU-seconds."]}}